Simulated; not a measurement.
{"material": "amorphous SiO₂/largely crystalline HfO₂ with an oxide layer of 50% Be and 50% Nb", "family": "dipole layers between amorphous silica and largely crystalline hafnia", "design": {"dopant": "Nb", "codopant": "Be", "share": 50}, "added_cations_1e14_per_cm2": {"Be": 3.63, "Nb": 3.63}, "method": "Learned potentials made this structure. NEP89 quenched the two films, and PET-MAD relaxed them, and then, with every mass set to 25 u, melted the middle of the stack at 5000 K, held it at 3200 K for 4.5 ps, cooled it to 1400 K in 9 ps and then to 100 K, and relaxed it. r²SCAN at 500 eV (PAW, Γ point, dipole correction) then relaxed it for up to 12 steps, towards 0.12 eV/Å. Atoms tagged 0 stayed where the potentials put them, and those tagged 2 moved as one body. The undoped stacks' and crystalline oxides' values were calculated beforehand in the DFT code, with the same PAW files. A threshold shift is the vacuum step of a blank, which is the same stack with a layer of HfO₂, less this stack's.", "check_against_measurements": "This method missed its check: for six elements, differences between mean shifts were 0.32 V off, where 0.25 was allowed and predicting no change gives 0.44. That supports a large change's direction, and not its size. The other quantities are unchecked. No measured shift was compared for Be. No measured shift was compared for Nb.", "limits": "There is no silicon channel, gate metal or fixed charge, and the layer was put at the interface by hand. The potentials have no explicit long-range electrostatics. PET-MAD's energies favour large dipoles more than r²SCAN's do, so it probably exaggerates differences between layers. The slab's free faces can set its gap. The melt's height is fixed by an assumed volume for each oxide, which the added thickness mostly repeats.", "note": "This is one small glass. Its step scatters from glass to glass by 0.6 to 1.2 V, depending on the layer, so only the mean of many is a prediction. A state's shares are as the DFT code divides it among the atoms, and another division would give other shares.", "zero_of_the_shifts": "The blank only adds HfO₂ to HfO₂, which should shift nothing, yet its vacuum step lies 0.26 ± 0.05 V from that of the stack with no layer, for an unknown cause. So the zero of these shifts is unsure by about that much, and those from the blank were mostly more negative than the measured ones. This layer's mean shift is negative from the blank and positive from the stack with no layer, so the calculation doesn't show which way it moves a threshold.", "threshold_shift_of_all_cells_V": {"mean": -0.103, "standard_error": 0.074, "cells": 126, "mean_from_the_stack_with_no_layer": 0.166}, "r2SCAN": {"vacuum_step_hafnia_less_silica_eV": -1.435, "slab_gap_eV": 2.904, "highest_filled_state_shares": {"O": 0.93, "Si": 0.0, "Hf": 0.04, "Be": 0.02, "Nb": 0.01}, "lowest_empty_state_shares": {"O": 0.31, "Si": 0.01, "Hf": 0.01, "Be": 0.0, "Nb": 0.66}, "threshold_shift_V": -0.342, "largest_force_left_eV_per_angstrom": 0.091, "dopants": {"Be": {"effective_coordination_number": 3.1, "oxygen_bond_angstrom": 1.557, "share_of_its_oxygens_on_Si": 0.67, "share_of_its_oxygens_on_Hf": 0.5}, "Nb": {"effective_coordination_number": 4.6, "oxygen_bond_angstrom": 1.91, "share_of_its_oxygens_on_Si": 0.39, "share_of_its_oxygens_on_Hf": 0.56}}, "Si_O_Si_bridges": 40, "oxygens_on_one_Si": 16, "O_O_bonds": 0}, "structure_from_the_learned_potentials": {"cell_angstrom": [10.5, 10.5, 29.0], "elements": "O O Si O Si Si Si O O O O Si O O O O O O O Si O Si O Si O Si Si O O Si O Si O O O O O Si O O Si O Si Si O O Si O O O O Si Si O O O Si O Si O O O O O O O O Si O Si Si O O O O O Hf O O Hf Hf Hf O O Hf O O O O O Hf O O Hf Hf Hf Hf O O O O O Hf O Hf O O O Hf O O O O O O O Hf Hf Hf Hf Hf O Hf Hf O O O O O O Hf O O Hf O O O Hf O O Hf O O O O Be Nb Be O O O Nb O O O Nb O O Nb O O O Be Be O O", "tags": "1010111001001001011010101001001001000011101110100000010011100111011000101121211111112112222112121211112112212112222211111121211111112111122111111111111111111111111111", "positions_angstrom": [[3.605, 1.345, 9.993], [4.858, 1.587, 7.614], [5.097, 7.004, 9.433], [4.294, 5.002, 6.692], [0.77, 3.245, 11.381], [2.652, 1.018, 11.274], [10.296, 9.632, 13.534], [9.667, 4.363, 6.097], [8.791, 8.791, 8.24], [2.636, 9.976, 11.573], [9.619, 6.216, 7.76], [8.195, 3.984, 6.718], [4.425, 6.39, 10.788], [8.882, 0.385, 5.146], [7.023, 5.058, 6.361], [10.252, 3.694, 10.2], [2.601, 3.229, 5.881], [3.938, 2.671, 17.455], [7.7, 3.107, 10.884], [2.325, 1.642, 5.982], [10.48, 3.217, 12.824], [7.65, 1.052, 5.991], [5.294, 3.273, 11.93], [9.894, 7.629, 8.496], [5.68, 8.023, 12.436], [5.708, 5.776, 6.949], [1.197, 8.036, 6.221], [10.071, 5.821, 12.24], [0.794, 8.129, 7.818], [0.125, 5.529, 6.666], [6.122, 8.172, 9.911], [8.999, 10.402, 8.246], [2.305, 1.253, 7.585], [7.066, 6.399, 15.028], [0.942, 1.291, 5.239], [7.701, 0.554, 7.543], [5.988, 5.991, 8.537], [3.509, 1.893, 8.492], [7.324, 9.963, 11.393], [8.086, 7.517, 11.743], [4.515, 6.908, 12.32], [0.524, 9.231, 5.368], [6.832, 8.428, 11.347], [5.41, 0.041, 14.595], [2.142, 4.115, 11.731], [8.339, 3.732, 8.314], [2.085, 7.494, 14.135], [3.242, 3.494, 8.501], [4.696, 9.592, 7.058], [5.389, 7.23, 6.288], [7.774, 2.646, 5.938], [4.857, 0.524, 6.356], [4.173, 8.086, 6.965], [8.348, 5.501, 10.23], [3.883, 7.493, 8.459], [3.593, 0.827, 5.373], [8.655, 3.961, 9.882], [0.935, 8.528, 13.738], [9.218, 6.535, 11.121], [1.544, 5.079, 7.326], [6.196, 0.616, 5.458], [8.669, 1.371, 12.43], [4.652, 5.647, 13.297], [10.11, 7.404, 10.074], [0.556, 6.672, 5.6], [9.129, 0.465, 9.773], [3.134, 7.691, 12.812], [10.387, 0.167, 5.726], [2.803, 8.039, 6.105], [2.924, 4.26, 7.096], [8.812, 0.148, 11.33], [10.269, 0.291, 7.336], [5.06, 2.72, 20.254], [8.444, 1.056, 20.934], [6.039, 4.511, 22.031], [1.844, 6.317, 17.378], [1.764, 6.258, 23.008], [10.042, 9.523, 19.27], [3.194, 1.834, 12.618], [0.471, 5.476, 16.072], [1.588, 5.932, 19.362], [5.768, 2.866, 18.208], [0.937, 3.581, 16.655], [8.392, 8.061, 21.061], [9.449, 1.009, 22.785], [10.183, 6.578, 19.179], [0.429, 1.328, 18.623], [6.037, 1.011, 22.038], [8.235, 2.759, 23.132], [3.094, 8.009, 22.969], [6.927, 6.264, 21.412], [6.377, 3.993, 16.606], [7.672, 8.231, 17.233], [1.764, 9.755, 23.011], [4.012, 7.999, 21.102], [6.928, 2.76, 21.413], [2.016, 2.794, 18.352], [8.233, 6.253, 23.128], [7.402, 3.235, 19.428], [9.091, 5.202, 17.112], [4.028, 3.676, 14.635], [7.388, 9.684, 19.277], [9.451, 4.51, 22.773], [1.921, 9.24, 17.428], [8.329, 3.811, 15.832], [3.09, 1.007, 22.959], [0.012, 2.751, 22.069], [6.498, 9.48, 15.299], [6.927, 9.761, 21.416], [8.529, 4.556, 21.071], [2.511, 6.15, 21.178], [8.233, 9.755, 23.138], [0.012, 6.257, 22.072], [0.011, 9.755, 22.081], [6.037, 8.011, 22.039], [0.724, 4.504, 23.845], [3.988, 4.479, 21.125], [3.928, 1.01, 21.094], [6.289, 9.803, 17.33], [9.018, 4.57, 19.03], [5.348, 5.251, 15.295], [4.96, 6.264, 20.59], [9.449, 8.009, 22.781], [8.71, 7.934, 19.046], [3.092, 4.511, 22.957], [0.501, 4.13, 19.268], [4.73, 8.788, 17.809], [2.436, 9.766, 21.092], [2.92, 8.086, 15.373], [2.052, 1.336, 16.558], [0.041, 1.474, 16.283], [2.896, 1.043, 19.282], [0.724, 1.009, 23.854], [8.844, 0.841, 18.751], [7.583, 6.226, 19.427], [2.76, 7.794, 19.324], [3.055, 4.459, 19.222], [1.763, 2.756, 23.006], [0.723, 8.004, 23.853], [4.94, 9.75, 20.597], [1.511, 10.019, 19.162], [9.209, 0.116, 16.937], [9.638, 4.847, 14.677], [2.682, 2.767, 21.227], [7.188, 3.807, 13.922], [3.37, 9.363, 12.702], [6.953, 2.573, 12.616], [9.831, 1.857, 13.545], [8.871, 9.08, 14.109], [9.838, 7.312, 15.869], [10.028, 9.783, 11.935], [3.202, 7.833, 17.238], [0.202, 0.578, 14.175], [1.212, 1.727, 11.005], [6.689, 1.182, 17.954], [3.693, 3.616, 12.831], [4.438, 6.313, 16.557], [6.193, 1.196, 13.705], [8.192, 7.865, 15.406], [9.001, 2.681, 17.538], [9.204, 2.272, 14.943], [1.636, 5.997, 14.458], [3.571, 1.474, 16.48], [10.094, 4.713, 13.242], [4.269, 9.924, 13.722], [4.825, 0.624, 16.025]]}, "structure_after_r2SCAN": {"cell_angstrom": [10.5, 10.5, 29.0], "elements": "O O Si O Si Si Si O O O O Si O O O O O O O Si O Si O Si O Si Si O O Si O Si O O O O O Si O O Si O Si Si O O Si O O O O Si Si O O O Si O Si O O O O O O O O Si O Si Si O O O O O Hf O O Hf Hf Hf O O Hf O O O O O Hf O O Hf Hf Hf Hf O O O O O Hf O Hf O O O Hf O O O O O O O Hf Hf Hf Hf Hf O Hf Hf O O O O O O Hf O O Hf O O O Hf O O Hf O O O O Be Nb Be O O O Nb O O O Nb O O Nb O O O Be Be O O", "tags": "1010111001001001011010101001001001000011101110100000010011100111011000101121211111112112222112121211112112212112222211111121211111112111122111111111111111111111111111", "positions_angstrom": [[3.585, 1.335, 9.989], [4.858, 1.587, 7.614], [5.088, 6.994, 9.427], [4.294, 5.002, 6.692], [0.726, 3.252, 11.35], [2.584, 1.015, 11.235], [10.215, 9.622, 13.485], [9.667, 4.363, 6.097], [8.791, 8.791, 8.24], [2.53, 9.97, 11.517], [9.619, 6.216, 7.76], [8.195, 3.984, 6.718], [4.404, 6.365, 10.764], [8.882, 0.385, 5.146], [7.023, 5.058, 6.361], [10.21, 3.728, 10.184], [2.601, 3.229, 5.881], [3.804, 2.679, 17.393], [7.65, 3.135, 10.86], [2.325, 1.642, 5.982], [10.43, 3.206, 12.79], [7.65, 1.052, 5.991], [5.209, 3.282, 11.892], [9.894, 7.629, 8.496], [5.627, 8.006, 12.423], [5.708, 5.776, 6.949], [1.197, 8.036, 6.221], [10.026, 5.821, 12.215], [0.794, 8.129, 7.818], [0.125, 5.529, 6.666], [6.095, 8.17, 9.905], [8.999, 10.402, 8.246], [2.305, 1.253, 7.585], [6.951, 6.411, 14.973], [0.942, 1.291, 5.239], [7.701, 0.554, 7.543], [5.988, 5.991, 8.537], [3.509, 1.893, 8.492], [7.265, 9.968, 11.373], [8.05, 7.532, 11.735], [4.454, 6.901, 12.287], [0.524, 9.231, 5.368], [6.785, 8.428, 11.346], [5.311, 0.046, 14.517], [2.084, 4.128, 11.707], [8.339, 3.732, 8.314], [1.998, 7.472, 14.052], [3.242, 3.494, 8.501], [4.696, 9.592, 7.058], [5.389, 7.23, 6.288], [7.774, 2.646, 5.938], [4.857, 0.524, 6.356], [4.173, 8.086, 6.965], [8.3, 5.529, 10.211], [3.883, 7.493, 8.459], [3.593, 0.827, 5.373], [8.618, 3.989, 9.877], [0.859, 8.522, 13.676], [9.179, 6.552, 11.107], [1.544, 5.079, 7.326], [6.196, 0.616, 5.458], [8.601, 1.381, 12.398], [4.562, 5.645, 13.272], [10.096, 7.409, 10.074], [0.556, 6.672, 5.6], [9.086, 0.488, 9.76], [3.055, 7.675, 12.736], [10.387, 0.167, 5.726], [2.803, 8.039, 6.105], [2.924, 4.26, 7.096], [8.747, 0.158, 11.306], [10.269, 0.291, 7.336], [4.897, 2.734, 20.18], [8.29, 1.084, 20.833], [5.883, 4.534, 21.936], [1.707, 6.34, 17.312], [1.608, 6.28, 22.912], [9.925, 9.511, 19.177], [3.114, 1.826, 12.587], [0.345, 5.489, 16.011], [1.438, 5.943, 19.287], [5.634, 2.885, 18.124], [0.8, 3.59, 16.602], [8.241, 8.081, 20.969], [9.293, 1.032, 22.69], [10.029, 6.565, 19.097], [0.3, 1.306, 18.487], [5.882, 1.034, 21.943], [8.079, 2.781, 23.037], [2.938, 8.032, 22.874], [6.771, 6.286, 21.317], [6.268, 3.981, 16.52], [7.519, 8.235, 17.16], [1.608, 9.778, 22.916], [3.862, 8.026, 21.023], [6.772, 2.783, 21.318], [1.88, 2.796, 18.271], [8.077, 6.276, 23.033], [7.217, 3.302, 19.352], [8.967, 5.204, 17.036], [3.933, 3.674, 14.621], [7.252, 9.694, 19.191], [9.295, 4.532, 22.678], [1.779, 9.251, 17.283], [8.227, 3.799, 15.771], [2.934, 1.03, 22.864], [-0.143, 2.774, 21.974], [6.391, 9.484, 15.222], [6.772, 9.784, 21.321], [8.38, 4.584, 20.98], [2.368, 6.188, 21.087], [8.077, 9.778, 23.043], [-0.144, 6.279, 21.977], [-0.144, 9.778, 21.986], [5.881, 8.034, 21.944], [0.568, 4.527, 23.75], [3.838, 4.499, 21.036], [3.771, 1.028, 21.002], [6.159, 9.822, 17.254], [8.886, 4.575, 18.948], [5.237, 5.266, 15.264], [4.805, 6.287, 20.496], [9.294, 8.032, 22.686], [8.571, 7.936, 18.954], [2.936, 4.534, 22.862], [0.363, 4.135, 19.213], [4.595, 8.814, 17.73], [2.295, 9.774, 21.01], [2.852, 8.057, 15.28], [1.95, 1.353, 16.446], [-0.059, 1.44, 16.22], [2.743, 1.031, 19.187], [0.568, 1.032, 23.759], [8.718, 0.837, 18.663], [7.424, 6.252, 19.34], [2.587, 7.853, 19.233], [2.908, 4.483, 19.137], [1.607, 2.779, 22.91], [0.567, 8.026, 23.758], [4.795, 9.772, 20.503], [1.399, 9.976, 19.052], [9.035, 0.111, 16.848], [9.534, 4.839, 14.616], [2.514, 2.784, 21.128], [7.102, 3.81, 13.863], [3.265, 9.349, 12.639], [6.867, 2.584, 12.562], [9.753, 1.86, 13.5], [8.788, 9.09, 14.057], [9.71, 7.324, 15.832], [9.966, 9.787, 11.888], [3.074, 7.843, 17.157], [0.12, 0.567, 14.124], [1.162, 1.743, 10.936], [6.55, 1.202, 17.896], [3.611, 3.604, 12.816], [4.313, 6.302, 16.534], [6.108, 1.195, 13.639], [8.07, 7.884, 15.346], [8.854, 2.69, 17.504], [9.128, 2.276, 14.89], [1.525, 5.985, 14.386], [3.463, 1.502, 16.387], [10.042, 4.703, 13.204], [4.179, 9.921, 13.638], [4.717, 0.646, 15.937]]}, "run_times": ["melt and quench of 2 cells with the learned potential PET-MAD, 64 runs (166 atoms): 3,505 to 8,430 s each on 4 vCPUs (AMD EPYC).", "r²SCAN relaxation, 128 runs (166 atoms): 115 to 928 s each on 16 vCPUs (AMD EPYC, Intel Xeon).", "HSE06 single point, 4 runs (166 atoms): 408 to 660 s each on 16 vCPUs (AMD EPYC, Intel Xeon)."]}